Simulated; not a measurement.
{"formula": "HfAg4Zn5", "space_group": "P4/mmm", "property": "optical response and colour of a metal", "method": {"name": "r²SCAN", "program": "dft", "known_error": "In our tests on 21 metals, its reflectance near 633 nm missed the measured one by 4 percentage points in the median, but by 19 to 28 in copper, TiN and AuAl₂, and in an earlier test by 38 in VN."}, "notes": ["The spectrum is that of independent particles, without local fields or spin–orbit coupling. The free electrons' damping isn't calculated, but taken as 0.1 eV. The transitions between bands are smeared by 0.1 eV, and their lifetimes, which would smooth peaks and dips, are left out.", "A reflectance is a flat surface's at normal incidence, and the colour is that of its mirror reflection in daylight. They and ε are means over polarisations. The film is free-standing and has that mean ε, and the sunlight is AM1.5G. The sphere is far smaller than the wavelength, and a value for a range is a mean over photon energy. The dip is the lowest clear local minimum from 390 to 750 nm, and its place is only rough.", "r²SCAN puts the filled d bands of Ag too high, so any transitions from them begin too low, in a true metal by some tenths of an eV.", "The lowest plasmon is taken as the first energy at which ε₁ rises through zero with an ε₂ under 2, or under 5 if that zero is sharp. The strongest peak of energy loss can lie far higher. Over 8 eV ε₁ often grazes zero, so the plasmon can be many eV wide, and another zero could have counted. Its energy hasn't been tested against measurement."], "structure": {"cell": {"a": 3.044, "c": 17.209}, "sites": [["Hf", "1a", 0, 0, 0], ["Ag", "2g", 0, 0, 0.2077], ["Ag", "2g", 0, 0, 0.4029], ["Zn", "1d", 0.5, 0.5, 0.5], ["Zn", "2h", 0.5, 0.5, 0.1108], ["Zn", "2h", 0.5, 0.5, 0.3049]], "relaxed_in": "r²SCAN", "starting_structure": "a calculated one from the Alexandria database"}, "values": {"unscreened_plasma_energy_of_free_electrons_eV": 6.46, "least_unscreened_plasma_energy_over_polarisations_eV": 5.53, "polarisation_of_plasmon_and_onset": "across c", "lowest_plasmon_eV": 12.23, "interband_onset_eV": null, "reflectance_percent": {"450 nm": 48, "550 nm": 61, "633 nm": 80, "650 nm": 82}, "permittivity_at_633_nm": {"ε1": -14, "ε2": 7.3}, "dip_in_reflectance": {"wavelength_nm": 450, "reflectance_percent": 48}, "interband_ε2": {"0.5 eV": 93, "0.75 eV": 70, "1 eV": 52, "1.25 eV": 25, "1.5 eV": 15, "2 eV": 6.7, "3 eV": 12, "5 eV": 5.2}, "plasmonic_quality_−ε1/ε2_at_633_nm": 1.9, "colour_CIELAB": {"L*": 84, "a*": 8, "b*": 14, "C*": 16}, "sunlight_absorbed_by_an_opaque_piece_percent": 25, "daylight_through_a_10_nm_film_percent": 42, "width_of_hyperbolic_range_eV": 0.0, "absorption_of_a_small_sphere_in_water_um2_per_um3": {"400 to 700 nm": 23, "700 to 1350 nm": 2.0}, "mean_interband_ε2_from_800_to_2500_nm": 49}, "ground_state": {"method": "r²SCAN", "program": "dft", "energy_above_hull_meV_per_atom": 46, "magnetic_order": "none"}, "notes_on_the_results": {"notes": ["The free electrons' plasma energy is 6.46 eV (6.9 across c and 5.5 along c). The plasmon is given for light polarised across c, where the crystal conducts best. With the transitions between bands, the lowest plasmon lies at 12.23 eV, where that polarisation's ε₁ rises through zero and ε₂, with the free electrons' part, is 1.4.", "Up to 8 eV, the mean ε₂ of the transitions between bands has a local peak of 12 at 2.9 eV. For light polarised across c, the ε₂ of the transitions between bands is already over 1 at 0.3 eV, the lowest energy that is looked at, so no onset is given. A clear window, in which it stays under 1 just above the plasmon, is looked for only where the plasmon lies under 5 eV.", "The absorption of a small sphere of it in water has no strong, clear peak between 0.5 and 5 eV, but rises to 100 μm² per μm³ by 5 eV. The sphere's plasmon needs ε₁ near −3.5 and a small ε₂."]}, "run_times": {"this_property": ["r²SCAN single point with independent-particle optics (10 atoms, 392 k-points, 138 bands, k·p interpolation between the k-points): 2.1 min on 4 vCPUs (AMD EPYC)."]}}